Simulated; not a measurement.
{"formula": "LiNbO3", "space_group": "R3c", "property": "a dopant's or impurity's charge states, levels and formation energy", "of": {"defect": "interstitial Ag"}, "series": ["Guests between the atoms in LiNbO3 (R3c)", "Ag between the atoms in different crystals"], "results": {"r²SCAN": {"method": {"name": "r²SCAN supercell at one k-point, searched from several starting structures in PBEsol, corrected for its size, and set against HSE06's band edges, with the energies of the states that are stable or nearly so from a larger supercell of 190 atoms", "program": "VASP 6.6.1 for the supercells and the alignment of the band edges, and our DFT code for the host's permittivities, gap in HSE06 and competing phases, with our own scripts for the search, the relaxations and the size correction", "known_error": "As it's run here, against 10 measured levels of interstitials (all in Si or Ge), this method was 0.08 eV off on average, or 7% of the gap (18% at worst), where guessing mid-gap is 27% off. Any that it didn't find in the gap (2) count as at its edge. That passed our mark. As it's run here, against 33 measured levels of 4d and 5d metals on a site (21 in Si or Ge), this method was 0.18 eV off on average, or 14% of the gap (35% at worst), and mostly too high, where guessing mid-gap is 26% off. Any that it didn't find in the gap (5) count as at its edge. That passed our mark. The tests of the method as it's run here weren't blind: the calculation, and our rules for which values count, were refined after results on those cases had been seen, though nothing was fitted to them. Formation energies were checked only for 8 interstitial 3d metals in Si, and were 0.43 eV (16%) from measured ones on average, and mostly too low.", "formation_energies": "They are VASP's, all lowered by 0.19 eV, which is our DFT code's difference from it on single points at a charge of +1, each with its own elements. That is because VASP's PAW files here are lighter."}, "values": {"host_band_gap_in_HSE06_eV": 5.03, "stable_charges": [5, 4, 3, 2, 1, 0], "further_charges_may_be_stable": true, "transition_levels": [{"charges": "+5/+4", "above_valence_band_eV": 1.09, "below_conduction_band_eV": 3.94}, {"charges": "+4/+3", "above_valence_band_eV": 1.33, "below_conduction_band_eV": 3.7}, {"charges": "+3/+2", "above_valence_band_eV": 1.75, "below_conduction_band_eV": 3.28}, {"charges": "+2/+1", "above_valence_band_eV": 1.94, "below_conduction_band_eV": 3.1}, {"charges": "+1/0", "above_valence_band_eV": null, "below_conduction_band_eV": null}], "formation_energy_with_fermi_level_at_valence_band_top_eV": {"+5": -6.84, "+4": -5.75, "+3": -4.42, "+2": -2.67, "+1": -0.73, "0": null}, "formation_energy_with_fermi_level_in_mid_gap_eV": 1.78, "growth_for_these_energies": {"favours_the_defect": "most", "chemical_potentials_from_elements_at_0_K_eV": {"Ag": 0.0}, "in_equilibrium_with": ["elemental Ag"]}, "unpaired_electrons": {"+5": 0, "+4": 1, "+3": null, "+2": 1, "+1": 0, "0": 1}, "capture_of_a_carrier": {"charge_before": 2, "captures": "electron", "zero_phonon_line_eV": 3.1, "relaxation_energy_eV": 1.07, "mean_phonon_energy_meV": 54, "huang_rhys_factor": null, "classical_barrier_to_nonradiative_capture_eV": 0.95, "emission_peak_if_radiative_eV": 2.02, "emission_width_at_300_K_eV": 0.64}}, "bader_charges": {"method": "Bader's partition of r²SCAN's density in our DFT code, on VASP's structures and spins, in units of e. They are usually much smaller than formal charges.", "by_the_cell's_charge": {"+5": {"guest": 1.58, "nearest_neighbours": [{"element": "O", "count": 6, "mean_charge": -1.07, "in_the_perfect_crystal": -1.26}]}, "+4": {"guest": 1.41, "nearest_neighbours": [{"element": "O", "count": 6, "mean_charge": -1.12, "in_the_perfect_crystal": -1.26}]}, "+3": {"guest": 1.25, "nearest_neighbours": [{"element": "O", "count": 6, "mean_charge": -1.18, "in_the_perfect_crystal": -1.26}]}, "+2": {"guest": 1.03, "nearest_neighbours": [{"element": "O", "count": 6, "mean_charge": -1.21, "in_the_perfect_crystal": -1.26}]}, "+1": {"guest": 0.69, "nearest_neighbours": [{"element": "O", "count": 3, "mean_charge": -1.22, "in_the_perfect_crystal": -1.26}]}}}, "second_code": {"method": "Our DFT code repeated the stable states in r²SCAN as single points on VASP's structures and spins, with its own PAW files and its own energies of the elements. It then searched each for a lower electronic state, with the spin free and the atoms held. The structures, the band edges, any change in a larger supercell and any hydrogen-like estimate are taken from the first calculation, so those aren't checked. For a localised carrier only the closed shell at its structure was repeated, since its energy is taken from that.", "levels_above_valence_band": {"(+5/+4)": {"VASP_eV": 1.09, "dft_eV": 1.13, "difference_as_percent_of_the_gap": 0.7}, "(+4/+3)": {"VASP_eV": 1.33, "dft_eV": 1.32, "difference_as_percent_of_the_gap": -0.2}, "(+3/+2)": {"VASP_eV": 1.75, "dft_eV": 1.74, "difference_as_percent_of_the_gap": -0.3}, "(+2/+1)": {"VASP_eV": 1.94, "dft_eV": 1.9, "difference_as_percent_of_the_gap": -0.6}}, "formation_energy_from_the_elements_in_mid_gap": {"VASP_eV": 1.97, "dft_eV": 1.78, "difference_as_percent": -9.5}, "search_by_charge": {"+5": "It found no state more than 0.05 eV lower.", "+4": "It found no state more than 0.05 eV lower.", "+3": "It found no state more than 0.05 eV lower.", "+2": "It found no state more than 0.05 eV lower.", "+1": "It found no state more than 0.05 eV lower."}}, "g0w0": {"method": "Our DFT code ran G₀W₀ from r²SCAN, without spin–orbit coupling, on the host's own cell, with a k-mesh of 3×3×3, and on the defect's closed shells, with the supercell's 80 sites and one k-point. A closed shell's quasiparticle gives the level with the atoms held, and our own code corrects that for the cell's size, taking its charge as a point. VASP's energy of the relaxation that follows is added where an electron leaves, and subtracted where one arrives. A level that takes several electrons at once is the mean of its steps. These levels weren't converged in the cell's size or checked against measurements, and a d or f level can depend strongly on the functional from which G₀W₀ starts.", "host's_gap_eV": 5.3, "levels": {"(+5/+4)": {"r²SCAN's_level_as_percent_of_HSE06's_gap": 22, "G₀W₀'s_level_above_its_valence_band_eV": 0.94, "as_percent_of_its_gap": 18, "steps": [{"from_charge": 5, "to_charge": 4, "G₀W₀'s_level_with_the_atoms_held_eV": 1.93, "r²SCAN's_relaxation_energy_eV": 0.92, "change_in_a_larger_supercell_eV": -0.07}]}, "(+2/+1)": {"r²SCAN's_level_as_percent_of_HSE06's_gap": 38, "G₀W₀'s_level_above_its_valence_band_eV": 1.87, "as_percent_of_its_gap": 35, "steps": [{"from_charge": 1, "to_charge": 2, "G₀W₀'s_level_with_the_atoms_held_eV": 0.92, "r²SCAN's_relaxation_energy_eV": 1.06, "change_in_a_larger_supercell_eV": -0.11}]}}}}, "HSE06": {"method": {"name": "HSE06 supercell at one k-point, with the atoms relaxed from where r²SCAN left them after a search in PBEsol, and also from where the other hybrid did, and corrected for its size, with r²SCAN's changes of energy in a larger supercell of 190 atoms", "program": "Our DFT code, after the semilocal runs in VASP 6.6.1, with our own scripts for the search, the relaxations and the size correction", "known_error": "As it's run here, against 9 measured levels of interstitials (all in Si or Ge), this method was 0.13 eV off on average, or 12% of the gap (28% at worst), where guessing mid-gap is 26% off. Any that it didn't find in the gap (2) count as at its edge. That missed our pass mark, since it lacked over a fifth of the levels. It gave no value for 1 more. As it's run here, against 33 measured levels of 4d and 5d metals on a site (21 in Si or Ge), this method was 0.12 eV off on average, or 10% of the gap (32% at worst), and mostly too high, where guessing mid-gap is 26% off. Any that it didn't find in the gap (6) count as at its edge. That passed our mark. The tests of the method as it's run here weren't blind: the calculation, and our rules for which values count, were refined after results on those cases had been seen, though nothing was fitted to them."}, "values": {"host_band_gap_eV": 5.13, "stable_charges": null, "transition_levels": [{"charges": "+5/+4", "above_valence_band_eV": 0.95, "below_conduction_band_eV": 4.18}, {"charges": "+4/+3", "above_valence_band_eV": 1.0, "below_conduction_band_eV": 4.13}, {"charges": "+3/+2", "above_valence_band_eV": 1.49, "below_conduction_band_eV": 3.64}, {"charges": "+2/+1", "above_valence_band_eV": 1.72, "below_conduction_band_eV": 3.41}, {"charges": "+1/0", "above_valence_band_eV": 4.48, "below_conduction_band_eV": 0.65}, {"charges": "0/-1", "above_valence_band_eV": null, "below_conduction_band_eV": null}], "capture_of_a_carrier": {"charge_before": 2, "captures": "electron", "zero_phonon_line_eV": 3.41, "relaxation_energy_eV": 1.36, "mean_phonon_energy_meV": 59, "huang_rhys_factor": 23.2, "classical_barrier_to_nonradiative_capture_eV": 0.77, "emission_peak_if_radiative_eV": 2.05, "emission_width_at_300_K_eV": 0.74}}}, "DD-RSH-CAM": {"method": {"name": "DD-RSH-CAM supercell at one k-point, with the atoms relaxed from where r²SCAN left them after a search in PBEsol, and also from where the other hybrid did, and corrected for its size, with r²SCAN's changes of energy in a larger supercell of 190 atoms", "program": "Our DFT code, after the semilocal runs in VASP 6.6.1, with our own scripts for the search, the relaxations and the size correction", "known_error": "As it's run here, against 9 measured levels of interstitials (all in Si or Ge), this method was 0.23 eV off on average, or 20% of the gap (54% at worst), and mostly too high, where guessing mid-gap is 26% off. Any that it didn't find in the gap (2) count as at its edge. That missed our pass mark, since it lacked over a fifth of the levels. It gave no value for 1 more. As it's run here, against 31 measured levels of 4d and 5d metals on a site (21 in Si or Ge), this method was 0.17 eV off on average, or 13% of the gap (32% at worst), and mostly too high, where guessing mid-gap is 25% off. Any that it didn't find in the gap (6) count as at its edge. That passed our mark. It gave no value for 2 more. The tests of the method as it's run here weren't blind: the calculation, and our rules for which values count, were refined after results on those cases had been seen, though nothing was fitted to them."}, "values": {"host_band_gap_eV": 6.19, "stable_charges": [5, 4, 3, 2, 1, 0, -1], "further_charges_may_be_stable": true, "transition_levels": [{"charges": "+5/+4", "above_valence_band_eV": 1.48, "below_conduction_band_eV": 4.71}, {"charges": "+4/+3", "above_valence_band_eV": 1.57, "below_conduction_band_eV": 4.62}, {"charges": "+3/+2", "above_valence_band_eV": 2.03, "below_conduction_band_eV": 4.16}, {"charges": "+2/+1", "above_valence_band_eV": 2.25, "below_conduction_band_eV": 3.94}, {"charges": "+1/0", "above_valence_band_eV": 5.24, "below_conduction_band_eV": 0.96}, {"charges": "0/-1", "above_valence_band_eV": 5.68, "below_conduction_band_eV": 0.52}], "capture_of_a_carrier": {"charge_before": 2, "captures": "electron", "zero_phonon_line_eV": 3.94, "relaxation_energy_eV": 1.42, "mean_phonon_energy_meV": 59, "huang_rhys_factor": 23.9, "classical_barrier_to_nonradiative_capture_eV": 1.12, "emission_peak_if_radiative_eV": 2.52, "emission_width_at_300_K_eV": 0.75}}}}, "agreement": "The functionals r²SCAN and DD-RSH-CAM agree that this defect can turn positive (a donor level), but not on whether it can also turn negative (an acceptor level): in r²SCAN it is stable at a charge of +5, +4, +3, +2, +1 and 0; in DD-RSH-CAM at +5, +4, +3, +2, +1, 0 and −1. A level counts here however deep it is, and needn't dope the crystal. In r²SCAN a state at a disputed charge isn't counted, so that difference may not be real. Further charges may be stable in each. The defect has no settled list of charges in HSE06. Of the levels that can be compared, (+4/+3) differs most: r²SCAN, HSE06 and DD-RSH-CAM put it 26%, 19% and 25% of the way up their gaps, and differ by 7% of the gap. Levels that aren't settled in r²SCAN and HSE06 are left out of this comparison, and may differ more. These results aren't independent: the hybrids start from r²SCAN's structures and spins, or from each other's, and try no other charge, and r²SCAN takes HSE06's band edges. At a charge of +5 the two hybrids ended in different structures. Each tried the other's only where its notes say so, and no value of r²SCAN's comes from either.", "formation_energy_from_the_elements_in_mid_gap": {"about": "The guest comes from its element at 0 K, and any atom that it replaces returns to its own, so no compound limits their chemical potentials. The Fermi level is in the middle of HSE06's gap, and each method has its own lowest charge there. The elements have r²SCAN's structures and magnetic orders in each method, but for weak moments and moves worth under 0.05 eV, and any change that r²SCAN found in a larger supercell is added in each. Unless it's noted otherwise, the r²SCAN and rev-vdW-DF2 values are VASP's, shifted by our DFT code's difference from it on single points in r²SCAN. The HSE06 value comes from the same code and supercells as its levels, with no dispersion forces. The rev-vdW-DF2 value comes from single points in VASP on r²SCAN's structures and spins, at each charge within 0.5 eV of the lowest in r²SCAN. HSE06's and rev-vdW-DF2's formation energies haven't been checked against measurements.", "r²SCAN": {"program": "VASP, shifted towards our DFT code", "charge": 1, "energy_eV": 1.78}, "HSE06": {"no_value": "It isn't settled in this method."}, "rev-vdW-DF2": {"program": "VASP, shifted towards our DFT code", "charge": 1, "energy_eV": 1.9}, "agreement": {"on_the_sign": "they agree", "spread_eV": 0.12, "spread_as_percent_of_the_mean_size": 7}}, "explaining_quantities": {"about": "These are for the first supercell, and the charges that came out stable, except those whose energy is only an estimate. Each functional relaxes from the last one's structure, and stops once it's predicted to gain under 8 meV more (16 in r²SCAN, after its first step), so distances may be a few hundredths of an Å off its own minimum, or still the last one's. One k-point can split bonds that should be equal, by as much as 6% for a soft centre in a narrow gap, and so a splitting of that size doesn't show a real distortion. A guest's move off its site may be false too. Orbitals are Kohn–Sham ones at the supercell's one k-point, which misses the band edges, and count from that functional's own valence-band top with no correction for the cell's charge, so they aren't transition levels. The nearest atoms needn't all be bonded.", "host_band_edges_on_r²SCAN's_structure_with_the_mean_potentials_aligned": {"r²SCAN": {"valence_band_top_eV": 0.0, "conduction_band_bottom_eV": 3.94}, "HSE06": {"valence_band_top_eV": -0.71, "conduction_band_bottom_eV": 4.32}}, "host_static_permittivity_in_r²SCAN_principal_values": [24.3, 39.6, 39.6], "r²SCAN": {"moments_and_shares": "within VASP's atomic spheres", "by_charge": {"+5": {"nearest_atoms_Å": {"O": [1.99, 2.01, 2.02, 2.02, 2.02, 2.02]}, "largest_move_of_a_host_atom_Å": 3.07, "the_cell's_moment_μB": 0, "highest_filled_orbital": {"eV": -0.06, "percent_on_the_guest": 0}, "lowest_empty_orbital": {"eV": 1.17, "percent_on_the_guest": 35}}, "+4": {"nearest_atoms_Å": {"O": [2.03, 2.03, 2.03, 2.04, 2.17, 2.22]}, "largest_move_of_a_host_atom_Å": 3.07, "the_cell's_moment_μB": 1, "moment_on_the_guest_μB": 0.3, "highest_filled_orbital": {"eV": 0.49, "percent_on_the_guest": 31}, "lowest_empty_orbital": {"eV": 1.31, "percent_on_the_guest": 38}}, "+3": {"is_settled": false, "nearest_atoms_Å": {"O": [2.12, 2.13, 2.13, 2.17, 2.19, 2.2]}, "largest_move_of_a_host_atom_Å": 3.07, "the_cell's_moment_μB": 2, "moment_on_the_guest_μB": 0.72, "highest_filled_orbital": {"eV": 0.6, "percent_on_the_guest": 34}, "lowest_empty_orbital": {"eV": 1.63, "percent_on_the_guest": 42}}, "+2": {"nearest_atoms_Å": {"O": [2.11, 2.14, 2.25, 2.25, 2.26, 2.49]}, "largest_move_of_a_host_atom_Å": 3.05, "the_cell's_moment_μB": 1, "moment_on_the_guest_μB": 0.45, "highest_filled_orbital": {"eV": 1.09, "percent_on_the_guest": 46}, "lowest_empty_orbital": {"eV": 1.79, "percent_on_the_guest": 49}}, "+1": {"nearest_atoms_Å": {"O": [2.16, 2.17, 2.17, 2.7]}, "largest_move_of_a_host_atom_Å": 3.04, "the_cell's_moment_μB": 0, "highest_filled_orbital": {"eV": 1.19, "percent_on_the_guest": 59}, "lowest_empty_orbital": {"eV": 3.77, "percent_on_the_guest": 0}}, "0": {"is_settled": false, "nearest_atoms_Å": {"O": [2.17, 2.17, 2.18, 2.7]}, "largest_move_of_a_host_atom_Å": 3.03, "percent_of_the_trapped_carrier_on_the_guest": 1}}}, "HSE06": {"moments_and_shares": "Hirshfeld's and Voronoi's, in our DFT code", "by_charge": {"+5": {"is_settled": false, "nearest_atoms_Å": {"O": [1.97, 1.98, 1.98, 2.01, 2.01, 2.02]}, "largest_move_of_a_host_atom_Å": 3.08, "the_cell's_moment_μB": 0, "highest_filled_orbital": {"eV": -0.05, "percent_on_the_guest": 0}, "lowest_empty_orbital": {"eV": 2.29, "percent_on_the_guest": 31}}, "+4": {"is_settled": false, "nearest_atoms_Å": {"O": [2.0, 2.01, 2.02, 2.04, 2.19, 2.22]}, "largest_move_of_a_host_atom_Å": 3.08, "the_cell's_moment_μB": 1, "moment_on_the_guest_μB": 0.3, "highest_filled_orbital": {"eV": 0.34, "percent_on_the_guest": 22}, "lowest_empty_orbital": {"eV": 2.33, "percent_on_the_guest": 30}}, "+3": {"is_settled": false, "nearest_atoms_Å": {"O": [2.14, 2.14, 2.14, 2.14, 2.17, 2.17]}, "largest_move_of_a_host_atom_Å": 3.07, "the_cell's_moment_μB": 2, "moment_on_the_guest_μB": 0.78, "highest_filled_orbital": {"eV": 0.5, "percent_on_the_guest": 25}, "lowest_empty_orbital": {"eV": 2.76, "percent_on_the_guest": 38}}, "+2": {"is_settled": false, "nearest_atoms_Å": {"O": [2.1, 2.16, 2.22, 2.24, 2.29, 2.47]}, "largest_move_of_a_host_atom_Å": 3.05, "the_cell's_moment_μB": 1, "moment_on_the_guest_μB": 0.5, "highest_filled_orbital": {"eV": 0.92, "percent_on_the_guest": 32}, "lowest_empty_orbital": {"eV": 3.02, "percent_on_the_guest": 48}}, "+1": {"is_settled": false, "nearest_atoms_Å": {"O": [2.19, 2.19, 2.19, 2.7, 2.71]}, "largest_move_of_a_host_atom_Å": 3.03, "the_cell's_moment_μB": 0, "highest_filled_orbital": {"eV": 1.09, "percent_on_the_guest": 50}, "lowest_empty_orbital": {"eV": 5.07, "percent_on_the_guest": 0}}, "0": {"is_settled": false, "nearest_atoms_Å": {"O": [2.19, 2.19, 2.2, 2.73]}, "largest_move_of_a_host_atom_Å": 3.08, "the_cell's_moment_μB": 1, "moment_on_the_guest_μB": 0.0, "highest_filled_orbital": {"eV": 4.14, "percent_on_the_guest": 0}, "lowest_empty_orbital": {"eV": 4.92, "percent_on_the_guest": 0}}, "-1": {"is_settled": false, "nearest_atoms_Å": {"O": [2.19, 2.19, 2.19, 2.75]}, "largest_move_of_a_host_atom_Å": 3.1, "the_cell's_moment_μB": 0, "highest_filled_orbital": {"eV": 4.31, "percent_on_the_guest": 0}, "lowest_empty_orbital": {"eV": 5.07, "percent_on_the_guest": 0}}}}, "DD-RSH-CAM": {"moments_and_shares": "Hirshfeld's and Voronoi's, in our DFT code", "by_charge": {"+5": {"nearest_atoms_Å": {"O": [1.96, 1.97, 2.0, 2.01, 2.29, 2.38]}, "largest_move_of_a_host_atom_Å": 3.08, "the_cell's_moment_μB": 0, "highest_filled_orbital": {"eV": -0.06, "percent_on_the_guest": 0}, "lowest_empty_orbital": {"eV": 3.81, "percent_on_the_guest": 22}}, "+4": {"nearest_atoms_Å": {"O": [1.97, 1.99, 1.99, 2.04, 2.3, 2.38]}, "largest_move_of_a_host_atom_Å": 3.12, "the_cell's_moment_μB": 1, "moment_on_the_guest_μB": 0.11, "highest_filled_orbital": {"eV": 0.13, "percent_on_the_guest": 13}, "lowest_empty_orbital": {"eV": 3.88, "percent_on_the_guest": 38}}, "+3": {"nearest_atoms_Å": {"O": [2.13, 2.14, 2.15, 2.16, 2.17, 2.17]}, "largest_move_of_a_host_atom_Å": 3.08, "the_cell's_moment_μB": 2, "moment_on_the_guest_μB": 0.78, "highest_filled_orbital": {"eV": 0.18, "percent_on_the_guest": 17}, "lowest_empty_orbital": {"eV": 3.92, "percent_on_the_guest": 38}}, "+2": {"nearest_atoms_Å": {"O": [2.11, 2.17, 2.22, 2.24, 2.31, 2.46]}, "largest_move_of_a_host_atom_Å": 3.06, "the_cell's_moment_μB": 1, "moment_on_the_guest_μB": 0.54, "highest_filled_orbital": {"eV": 0.75, "percent_on_the_guest": 25}, "lowest_empty_orbital": {"eV": 4.23, "percent_on_the_guest": 51}}, "+1": {"nearest_atoms_Å": {"O": [2.22, 2.22, 2.22, 2.69, 2.7, 2.73]}, "largest_move_of_a_host_atom_Å": 3.04, "the_cell's_moment_μB": 0, "highest_filled_orbital": {"eV": 0.89, "percent_on_the_guest": 42}, "lowest_empty_orbital": {"eV": 6.12, "percent_on_the_guest": 0}}, "0": {"nearest_atoms_Å": {"O": [2.22, 2.22, 2.22, 2.72, 2.73, 2.74]}, "largest_move_of_a_host_atom_Å": 3.08, "the_cell's_moment_μB": 1, "moment_on_the_guest_μB": 0.0, "highest_filled_orbital": {"eV": 4.57, "percent_on_the_guest": 0}, "lowest_empty_orbital": {"eV": 5.97, "percent_on_the_guest": 0}}, "-1": {"nearest_atoms_Å": {"O": [2.22, 2.22, 2.22, 2.74, 2.75, 2.77]}, "largest_move_of_a_host_atom_Å": 3.1, "the_cell's_moment_μB": 0, "highest_filled_orbital": {"eV": 4.79, "percent_on_the_guest": 0}, "lowest_empty_orbital": {"eV": 6.14, "percent_on_the_guest": 0}}}}}, "structure": {"host": {"relaxed_in": "r²SCAN", "relaxed_by": "our DFT code", "cell": {"a": 5.138, "c": 13.884}, "sites": [["Li", "6a", 0, 0, 0], ["Nb", "6a", 0, 0, 0.2181], ["O", "18b", 0.0448, 0.3435, 0.2812]], "starting_structure": "a measured one from the Crystallography Open Database"}, "defect_in_r²SCAN": {"supercell_vectors_Å": [[-5.138, -8.899, 0.0], [-10.275, 0.0, 0.0], [-5.138, -2.966, -9.256]], "the_16_nearest_atoms_from_the_guest_by_charge_Å": {"+5": [["O", 1.5, 0.11, 1.31], ["O", -0.66, -1.38, 1.3], ["O", -0.85, 1.3, 1.28], ["O", 0.84, -1.59, -0.92], ["O", -1.8, 0.02, -0.93], ["O", 0.9, 1.58, -0.9], ["Nb", 0.0, 0.0, 2.97], ["Li", -0.03, 2.99, 0.44], ["Nb", 2.69, 1.64, 0.42], ["Nb", -2.78, 1.49, 0.41], ["Nb", 0.06, -3.15, 0.47], ["O", -1.64, 2.72, -0.95], ["O", 3.2, 0.07, -0.91], ["O", -1.55, -2.87, -0.93], ["Nb", 2.66, -1.47, -1.86], ["Nb", -2.59, -1.63, -1.87]], "+4": [["O", 1.5, 0.11, 1.35], ["O", 0.91, 1.6, -0.85], ["O", -0.67, -1.39, 1.32], ["O", -1.84, 0.03, -0.88], ["O", 0.89, -1.76, -0.92], ["O", -0.91, 1.4, 1.47], ["Nb", -0.01, 0.01, 2.98], ["Li", -0.03, 2.97, 0.51], ["Nb", 2.67, 1.6, 0.49], ["Nb", -2.72, 1.51, 0.54], ["Nb", 0.05, -3.15, 0.52], ["O", -1.63, 2.73, -0.87], ["O", 3.2, 0.04, -0.85], ["O", -1.57, -2.89, -0.87], ["Nb", 2.63, -1.5, -1.79], ["Nb", -2.59, -1.61, -1.79]], "+3, not settled": [["O", -1.95, 0.03, -0.84], ["O", 0.88, -1.74, -0.84], ["O", 0.99, 1.7, -0.82], ["O", 1.57, 0.13, 1.5], ["O", -0.68, -1.45, 1.5], ["O", -0.88, 1.37, 1.48], ["Nb", -0.01, 0.0, 3.02], ["Li", -0.03, 2.98, 0.58], ["Nb", 2.65, 1.56, 0.61], ["Nb", -2.71, 1.5, 0.59], ["Nb", 0.01, -3.1, 0.64], ["O", -1.61, 2.74, -0.8], ["O", 3.2, 0.05, -0.77], ["O", -1.59, -2.87, -0.78], ["Nb", 2.63, -1.5, -1.71], ["Nb", -2.6, -1.59, -1.71]], "+2": [["O", 0.98, 1.73, -0.7], ["O", -2.02, 0.07, -0.7], ["O", 1.54, 0.15, 1.63], ["O", -0.71, -1.42, 1.6], ["O", 0.94, -1.91, -0.75], ["O", -0.97, 1.48, 1.75], ["Li", -0.04, 2.97, 0.73], ["Nb", -0.03, 0.03, 3.11], ["Nb", 2.61, 1.54, 0.74], ["Nb", -0.02, -3.06, 0.77], ["Nb", -2.65, 1.53, 0.79], ["O", 3.18, 0.04, -0.63], ["O", -1.62, 2.75, -0.64], ["O", -1.6, -2.85, -0.65], ["O", 1.62, -0.19, -2.94], ["Nb", 2.6, -1.52, -1.57]], "+1": [["O", 0.92, -1.94, -0.23], ["O", 1.05, 1.89, -0.18], ["O", -2.16, 0.08, -0.19], ["O", 1.57, 0.16, 2.19], ["O", -0.73, -1.45, 2.19], ["O", -0.93, 1.44, 2.18], ["O", 1.61, -0.16, -2.45], ["O", -1.04, -1.36, -2.47], ["O", -0.77, 1.55, -2.52], ["Nb", 2.58, -1.5, -1.07], ["O", 3.18, 0.07, -0.14], ["O", -1.63, 2.77, -0.15], ["Li", -0.04, 2.97, 1.23], ["Nb", 2.55, 1.51, 1.28], ["Nb", -2.65, -1.54, -1.06], ["Nb", -0.05, -2.99, 1.3]], "0, not settled": [["O", 0.91, -1.95, -0.19], ["O", 1.02, 1.91, -0.17], ["O", -2.17, 0.12, -0.17], ["O", 1.56, 0.19, 2.2], ["O", -0.76, -1.39, 2.22], ["O", -0.95, 1.48, 2.2], ["O", 1.54, -0.11, -2.4], ["O", -1.07, -1.33, -2.47], ["O", -0.79, 1.61, -2.51], ["Nb", 2.58, -1.41, -1.09], ["Nb", -0.07, -2.9, 1.29], ["O", 3.18, 0.14, -0.14], ["Nb", 2.53, 1.54, 1.29], ["Nb", -2.68, -1.48, -1.06], ["O", -1.66, -2.79, -0.13], ["O", -1.64, 2.81, -0.13]]}}}, "notes": {"on all the methods": ["Charges from +5 to −1 were calculated, in a supercell of 80 atoms whose images lie 10.3 Å apart. There, at one mean-value k-point, away from Γ, VASP relaxed 217 defect structures with PBEsol, and then, with r²SCAN, the best at each charge that the defect held. A relaxation stops, often at its first step in the second functional, once it is predicted to gain under 4 meV more in the first or 8 meV in the second (16 after its first step), and that gain is counted. One that runs out of steps may have up to 50 meV left. The size correction (after Kumagai and Oba) uses a static permittivity of 24 to 40 by axis. Of the structures in PBEsol, 168 began from random places, at charges of +5, +4, +3, +2, +1, 0 and −1, and 29 of these came to no usable end. An earlier best structure at each such charge was also relaxed further in PBEsol, towards a tolerance of 0.2 meV. Where PBEsol left other forms near the best there, the lowest few were relaxed in r²SCAN too. Last, six in PBEsol began from the best structure of a nearby charge. That stage found no clearly lower state that is counted. Since the first supercell's size can decide between close structures, one more of them, at a charge of +1, was relaxed in r²SCAN in a larger one too. No clearly lower state came of that.", "No charge more positive than +5 was calculated, though it may reach one, so a level may be missing, and the formation energy too high.", "Only its likeliest places and some random ones were calculated, so a lower one may have been missed.", "A guest that takes a host atom's site, and leaves that atom between the others, can count as this defect too, but the search often misses such forms. The values aren't compared with those of the two as separate defects, which may cost less.", "Only the nearest neighbours are listed, so longer bonds may be left out.", "Every value leaves out spin–orbit coupling, which in r²SCAN narrows the host's gap by 0.04 eV (1%).", "The host was relaxed with its symmetry kept. On a coarser k-mesh that both codes took, VASP's gap with the supercell's PAW files differs from our DFT code's in HSE06 by −0.108 eV (−2.2%), and in DD-RSH-CAM by −0.125 eV (−2.1%). The conduction-band bottom is set by our DFT code's gap, so depths below it from VASP's cells would change by as much against VASP's own.", "DD-RSH-CAM's share of exact exchange comes from the electronic permittivity in r²SCAN, and wasn't made self-consistent. Fitted to the screening in the random-phase approximation on r²SCAN's bands, its inverse range is 1.40 Å⁻¹.", "The search can still miss a lower structure. In 91 settled defects of a random sample, twelve further random starting structures at each charge that they held lowered the least energy at some Fermi level by over 0.1 eV in 11, in r²SCAN's first supercell. The median of those falls was 0.4 eV (17% of the gap), and the largest 1.9 eV. Counting unstable charges too, 27 of 424 states fell by over 0.1 eV. This record's search had one more round than was tested there, and how often that still misses a structure wasn't measured.", "To scale any error here, 0.1 eV is 2% of this crystal's gap in HSE06. The tests and other runs of ours that the methods' notes cite mostly used earlier builds of the programs."], "on r²SCAN": ["Aligned by the mean electrostatic potential, HSE06's valence-band top lies 0.71 eV below r²SCAN's, and its conduction-band bottom 0.38 eV above r²SCAN's, whose gap is 3.94 eV with the supercell's settings. Unless it is said below, a deep level stays put while those edges move, so its depth changes by that edge's shift.", "With r²SCAN, VASP also relaxed the states that are stable or nearly so in a larger supercell, of 190 atoms whose images lie 13.7 Å apart, and corrected them likewise. That changed their energies by +0.18 eV at +5, +0.11 eV at +4, +0.09 eV at +3, +0.05 eV at +2, −0.06 eV at +1, +0.01 eV at 0, −0.13 eV at 0 with the electron trapped and +0.17 eV at −1. The results include those changes, while the structures and the relaxation that follows a capture are the first cell's. Any other charge takes the change of the nearest one that was repeated without a trapped carrier. Counting from the valence-band top, the first cell alone gave (+5/+4) at 1.17 eV; (+4/+3) at 1.35 eV; (+3/+2) at 1.79 eV; (+2/+1) at 2.05 eV; (+1/0) at 4.55 eV; (0/−1) at 4.75 eV. Not all of that is settled. A still larger cell might move (+2/+1) by up to as much again, either way.", "It isn't known whether the defect can turn negative.", "At a charge of +1, it has 3 O at 2.17 Å, and one Li atom has moved 3.0 Å away from it. At a charge of +2, with one unpaired electron and 45% of the atoms' spin on one Ag, it has 6 O at 2.11 to 2.49 Å, and one Li atom has moved 3.1 Å away from it. At a charge of +3, with two unpaired electrons and 38% of the atoms' spin on one Ag, it has 6 O at 2.12 to 2.20 Å, and one Li atom has moved 3.1 Å away from it. At a charge of +4, with one unpaired electron and 75% of the atoms' spin on one Ag and two O, it has 6 O at 2.03 to 2.22 Å, and one Li atom has moved 3.1 Å away from it. At a charge of +5, it has 6 O at 1.99 to 2.02 Å, and one Li atom has moved 3.1 Å away from it. At a charge of 0 the defect has the localised electron. 43% of its orbital is on one Nb, with 26% in all on three more Nb nearby. The first Nb's 6 bonds to O, of 1.89 to 2.15 Å, change by between −0.04 and +0.08 Å.", "At a charge of +2 the defect can capture an electron from the conduction-band bottom, which frees 3.10 eV. The atoms then move, by 5.5 amu^½ Å in mass-weighted distance, and give 1.07 eV to phonons, so the emission peaks at 2.02 eV. Of that relaxation, 0.30 eV is the correction for the cell's size, mostly for the ions' polarisation beyond it. The motion and its forces are only those within the cell. By the forces that set off that motion, the phonons' mean energy is 54 meV. That makes the band 0.57 eV wide at half its height in the cold, and 0.64 eV at 300 K. The two states' parabolas cross 0.95 eV up, which is the classical barrier to capture without light. Any error in HSE06's gap passes into these energies. Stiff modes rule the phonons' mean energy, and far softer ones the atoms' motion, so that Huang–Rhys factor can't be trusted. This isn't the light of a transition within Ag's own d or f shells, which wasn't calculated. The electron is taken from its band's edge, though by this method it first traps itself in this crystal, by 0.37 eV, which would lower the zero-phonon line by as much. In our tests of an earlier version of this method in GaN, emission peaks were 0.15 to 0.9 eV too low, or 4 to 26% of its gap.", "Where Ag has a partly filled d or f shell, its levels are less sure, since r²SCAN misplaces such a shell. The spin isn't settled, since in the first supercell, with no unpaired electrons the charge of +3 lies only about 0.11 eV higher than with two. At a charge of +5 the correction for the cell's size is 2.1 eV. It takes the charge as a point, and hasn't been tested here at so high a charge, so what rests on that state is less sure than usual.", "These further numbers aren't settled. A state at a charge of −1 isn't counted, since this method can't put a further, loosely held electron on the same footing as the trapped first one. If it is counted, then by r²SCAN's own states, at +5, +4, +3, +2, +1, 0 and −1, without the trapped one, (0/−1) lies 0.16 eV below the conduction-band bottom. A carrier in a wide orbital is counted from its band edge there, and moves with it from r²SCAN to HSE06. The energy of so spread an electron depends on the cell. At its one k-point, the perfect crystal's lowest empty level lies 0.00 eV above the conduction-band bottom.", "At a charge of 0 the electron is loosely trapped. In our tests such ones came out up to 1.1 eV deeper than in HSE06, so that charge's energy and levels aren't settled.", "These numbers aren't settled, and are only for information. With the Fermi level at the valence-band top, the formation energy came out at 3.75 eV at a charge of 0. A localised carrier's energy is from an orbital of the distorted cell without it, and moves with its band edge from r²SCAN to HSE06. Counted from the valence-band top, the runs put the level (+1/0) at 4.49 eV.", "With the Fermi level less than 1.47 eV above the valence-band top its energy is below zero, so it would form until it had pushed the Fermi level back.", "The size correction reaches 2.1 eV in the first supercell, so the energy at a charge of +5 and +4 is less sure. The charges +4 and +2 are stable by 0.12 eV at most, which is within this method's error, so they may not all be stable. In such a compound of Nb, HSE06's gap may be too wide as well as too narrow, and the levels' depths err with it. The edges' error also passes into the formation energies of charged states, and of those with a shallow or localised carrier.", "The chemical potentials rest on energies at 0 K in r²SCAN, by our DFT code, of the elements, the host and any competing phases, each relaxed within its symmetry and searched for lower magnetic states in small cells. Those phases were picked from lists of known and predicted crystals by earlier calculations and learned potentials' estimates, so one may have been missed. Unmeasured cells that seem to be only the host with a little of the guest weren't counted.", "At a charge of +5, +4, +3, +2, +1 and 0 it has in effect taken one Li's site in the first supercell, so the atom without a site is the host's."], "on HSE06": ["Our DFT code then relaxed the perfect cell and ten of the defect's structures in HSE06, on the same lattice. The perfect cell's atoms moved by up to 0.06 Å, which gained 0.96 eV, and the defect's structures were given the same moves beforehand. The valence-band top and the gap of 5.13 eV are HSE06's by our DFT code for the crystal's own cell, whose atoms were relaxed likewise, but on a k-mesh and with its symmetry kept. That widened the gap by 0.10 eV.", "A carrier is widely spread in the hybrid. Such an electron's level is less sure, and for interstitial 3d metals in Si has come out too shallow. The levels beside a charge of −1 aren't settled.", "At each structure's end our DFT code searched for a lower electronic state, with the net spin free. The atoms were held in that search, so it can miss a state that is lower only once they have moved. For the states that count it found none more than 0.03 eV lower.", "At a charge of +5 the defect was also relaxed from the structure and spin that it has in DD-RSH-CAM, which gave no clearly lower state that it holds tightly.", "With r²SCAN, VASP also relaxed the states that are stable or nearly so in a larger supercell, of 190 atoms whose images lie 13.7 Å apart, and corrected them likewise. That changed their energies by +0.18 eV at +5, +0.11 eV at +4, +0.09 eV at +3, +0.05 eV at +2, −0.06 eV at +1, −0.13 eV at 0 and +0.17 eV at −1. HSE06 wasn't run in that cell, and its energies at those charges are given the same changes. A still larger cell might move a level by up to as much again, either way. Any other charge takes the change of the nearest one that was repeated without a trapped carrier. Where its own electron is spread and not trapped, that state takes the change of the one without it.", "As the Fermi level rises through the gap, the defect's charge seems to go from +5 to +4, then +3, then +2, then +1, then 0, then −1. (+5/+4) lies 0.95 eV above the valence-band top and 4.18 eV below the conduction-band bottom. (+4/+3) lies 1.00 eV above the valence-band top and 4.13 eV below the conduction-band bottom. (+3/+2) lies 1.49 eV above the valence-band top and 3.64 eV below the conduction-band bottom. (+2/+1) lies 1.72 eV above the valence-band top and 3.41 eV below the conduction-band bottom. (+1/0) lies 4.48 eV above the valence-band top and 0.65 eV below the conduction-band bottom. (0/−1) isn't settled, and came out 4.89 eV above the valence-band top and 0.24 eV below the conduction-band bottom.", "Counting from the valence-band top, the study from r²SCAN's energies, in HSE06's gap of 5.03 eV on r²SCAN's structure, has (+5/+4) at 1.09 eV; (+4/+3) at 1.33 eV; (+3/+2) at 1.75 eV; (+2/+1) at 1.93 eV; (+1/0) at 4.49 eV. That study's energy at a charge of 0 isn't plain r²SCAN's, whose self-interaction tends to spread a carrier. The trapped electron's energy is taken from its orbital, as calculated in the same structure without that carrier. Not all of that study's levels are settled.", "At a charge of +1, it has 3 O at 2.19 Å, and one Li atom has moved 3.0 Å away from it. At a charge of +2, with one unpaired electron and 49% of the atoms' spin on one Ag, it has 6 O at 2.10 to 2.47 Å, and one Li atom has moved 3.1 Å away from it. At a charge of 0, with one unpaired electron and 91% of the atoms' spin on eight Nb, it has 3 O at 2.19 Å, and one Li atom has moved 3.1 Å away from it. At a charge of +3, with two unpaired electrons and 39% of the atoms' spin on one Ag, it has 6 O at 2.14 to 2.17 Å, and one Li atom has moved 3.1 Å away from it. At a charge of −1, it has 3 O at 2.19 Å, and one Li atom has moved 3.1 Å away from it.", "The defect's own relaxation in HSE06 gained 0.14 eV at +5, 0.11 eV at +4, 0.06 eV at +3, 0.05 eV at +2, 0.04 eV at +1, 0.05 eV at 0 and 0.07 eV at −1. At a charge of −1 a carrier has a wide orbital, which in so small a cell gains up to 0.15 eV too much by exchange with itself, so it may be bound that much less. With self-interaction taken out, the study in r²SCAN traps an electron 0.54 eV from the conduction-band bottom, at a charge of 0. Methods can differ by half an eV or more on such a carrier, even on one structure.", "At a charge of +2 the defect can capture an electron from the conduction-band bottom, which frees 3.41 eV. The atoms then move, by 5.4 amu^½ Å in mass-weighted distance, and give 1.36 eV to phonons, so the emission peaks at 2.05 eV. Of that relaxation, 0.34 eV is the correction for the cell's size, mostly for the ions' polarisation beyond it. The motion and its forces are only those within the cell. By the forces that set off that motion, the phonons' mean energy is 59 meV, and so the Huang–Rhys factor is 23. That makes the band 0.67 eV wide at half its height in the cold, and 0.74 eV at 300 K. The two states' parabolas cross 0.77 eV up, which is the classical barrier to capture without light. Any error in HSE06's gap passes into these energies. Stiff modes rule the phonons' mean energy, so the Huang–Rhys factor is a lower bound. This isn't the light of a transition within Ag's own d or f shells, which wasn't calculated. This hybrid's light, as it's calculated here, wasn't checked against measurement.", "Where Ag has a partly filled d or f shell, its levels are less sure, since its starting structures and spins come from semilocal functionals, and a hybrid too can misplace such a shell. At a charge of +5 the correction for the cell's size is 0.7 eV. It takes the charge as a point, and hasn't been tested here at so high a charge, so what rests on that state is less sure than usual.", "No starting structure put a second electron into the first one's distortion, so a state with two may lie lower than any here, which would deepen its level or add one.", "The charges +4 and +2 are stable by 0.11 eV at most, which is within this method's error, so they may not all be stable. In such a compound of Nb, HSE06's gap may be too wide as well as too narrow, and the levels' depths err with it.", "The search can miss holes that are trapped on separate anions, and the hybrid was given a further start for them only where its notes say so, on one choice of atoms. So a state with several holes may lie lower than any here, by some tenths of an eV or more, which would move or add levels on the valence band's side.", "At a charge of +5, +4, +3, +2, +1, 0 and −1 it has in effect taken one Li's site in the first supercell, so the atom without a site is the host's."], "on DD-RSH-CAM": ["Our DFT code then relaxed the perfect cell and ten of the defect's structures in DD-RSH-CAM, on the same lattice. The perfect cell's atoms moved by up to 0.08 Å, which gained 1.75 eV, and the defect's structures were given the same moves beforehand. The valence-band top and the gap of 6.19 eV are DD-RSH-CAM's by our DFT code for the crystal's own cell, whose atoms were relaxed likewise, but on a k-mesh and with its symmetry kept. That widened the gap by 0.16 eV. DD-RSH-CAM's share of exact exchange falls from 100% at short range to 20% at long range, which is the inverse of the crystal's electronic permittivity, and is half way between at 0.3 Å. Where a band edge is made of d levels whose shell isn't full, DD-RSH-CAM's gap can be far too wide: by 1 to 3 eV in the monoxides from MnO to NiO (Liu et al., 2020, J. Phys.: Condens. Matter 32, 015502). In our tests it is 0.7 eV too wide in TiO₂, whose shell is empty, and in LiCoO₂, whose cobalt has no moment, it is 6.5 eV where HSE06 gives 4.2.", "At each structure's end our DFT code searched for a lower electronic state, with the net spin free. The atoms were held in that search, so it can miss a state that is lower only once they have moved. At a charge of +5 the state that counts is that search's, with opposed moments and no net spin, and lies 0.40 eV below the state with no net spin from which the search began, which is part of its gain on relaxing.", "At a charge of +5 the defect was also relaxed from the structure and spin that it has in HSE06, which gave no clearly lower state that it holds tightly.", "With r²SCAN, VASP also relaxed the states that are stable or nearly so in a larger supercell, of 190 atoms whose images lie 13.7 Å apart, and corrected them likewise. That changed their energies by +0.18 eV at +5, +0.11 eV at +4, +0.09 eV at +3, +0.05 eV at +2, −0.06 eV at +1, −0.13 eV at 0 and +0.17 eV at −1. DD-RSH-CAM wasn't run in that cell, and its energies at those charges are given the same changes. A still larger cell might move a level by up to as much again, either way. Any other charge takes the change of the nearest one that was repeated without a trapped carrier. Where its own electron is spread and not trapped, that state takes the change of the one without it.", "As the Fermi level rises through the gap, the defect's charge goes from +5 to +4, then +3, then +2, then +1, then 0, then −1. (+5/+4) lies 1.48 eV above the valence-band top and 4.71 eV below the conduction-band bottom. (+4/+3) lies 1.57 eV above the valence-band top and 4.62 eV below the conduction-band bottom. (+3/+2) lies 2.03 eV above the valence-band top and 4.16 eV below the conduction-band bottom. (+2/+1) lies 2.25 eV above the valence-band top and 3.94 eV below the conduction-band bottom. (+1/0) lies 5.24 eV above the valence-band top and 0.96 eV below the conduction-band bottom. (0/−1) lies 5.68 eV above the valence-band top and 0.52 eV below the conduction-band bottom.", "Counting from the valence-band top, the study from r²SCAN's energies, in HSE06's gap of 5.0 eV, has (+5/+4) at 1.09 eV; (+4/+3) at 1.33 eV; (+3/+2) at 1.75 eV; (+2/+1) at 1.93 eV; (+1/0) at 4.49 eV. That puts (+5/+4) 3.94 eV, (+4/+3) 3.70 eV, (+3/+2) 3.28 eV, (+2/+1) 3.10 eV and (+1/0) 0.54 eV below HSE06's conduction-band bottom. That study's energy at a charge of 0 isn't plain r²SCAN's, whose self-interaction tends to spread a carrier. The trapped electron's energy is taken from its orbital, as calculated in the same structure without that carrier. Not all of that study's levels are settled.", "At a charge of +1, it has 5 O at 2.22 to 2.70 Å, and one Li atom has moved 3.0 Å away from it. At a charge of +2, with one unpaired electron and 50% of the atoms' spin on one Ag, it has 6 O at 2.11 to 2.46 Å, and one Li atom has moved 3.1 Å away from it. At a charge of 0, with one unpaired electron and 77% of the atoms' spin on six Nb, it has 3 O at 2.22 Å, and one Li atom has moved 3.1 Å away from it. At a charge of +3, with two unpaired electrons and 37% of the atoms' spin on one Ag, it has 6 O at 2.13 to 2.17 Å, and one Li atom has moved 3.1 Å away from it. At a charge of −1, it has 3 O at 2.22 Å, and one Li atom has moved 3.1 Å away from it.", "The defect's own relaxation in DD-RSH-CAM gained 0.69 eV at +5, 0.40 eV at +4, 0.14 eV at +3, 0.11 eV at +2, 0.08 eV at +1, 0.09 eV at 0 and 0.13 eV at −1. With self-interaction taken out, the study in r²SCAN traps an electron 0.54 eV from the conduction-band bottom, at a charge of 0. Methods can differ by half an eV or more on such a carrier, even on one structure.", "At a charge of +2 the defect can capture an electron from the conduction-band bottom, which frees 3.94 eV. The atoms then move, by 5.2 amu^½ Å in mass-weighted distance, and give 1.42 eV to phonons, so the emission peaks at 2.52 eV. Of that relaxation, 0.36 eV is the correction for the cell's size, mostly for the ions' polarisation beyond it. The motion and its forces are only those within the cell. By the forces that set off that motion, the phonons' mean energy is 59 meV, and so the Huang–Rhys factor is 24. That makes the band 0.68 eV wide at half its height in the cold, and 0.75 eV at 300 K. The two states' parabolas cross 1.1 eV up, which is the classical barrier to capture without light. Any error in DD-RSH-CAM's gap passes into these energies. Stiff modes rule the phonons' mean energy, so the Huang–Rhys factor is a lower bound. This isn't the light of a transition within Ag's own d or f shells, which wasn't calculated. This hybrid's light, as it's calculated here, wasn't checked against measurement.", "Where Ag has a partly filled d or f shell, its levels are less sure, since its starting structures and spins come from semilocal functionals, and a hybrid too can misplace such a shell. At a charge of +5 the correction for the cell's size is 0.8 eV. It takes the charge as a point, and hasn't been tested here at so high a charge, so what rests on that state is less sure than usual.", "No starting structure put a second electron into the first one's distortion, so a state with two may lie lower than any here, which would deepen its level or add one.", "The charges +4 and +2 are stable by 0.11 eV at most, which is within this method's error, so they may not all be stable.", "The search can miss holes that are trapped on separate anions, and the hybrid was given a further start for them only where its notes say so, on one choice of atoms. So a state with several holes may lie lower than any here, by some tenths of an eV or more, which would move or add levels on the valence band's side.", "At a charge of +5, +4, +3, +2, +1, 0 and −1 it has in effect taken one Li's site in the first supercell, so the atom without a site is the host's."]}, "run_times": ["HSE06 single point, with a search for lower states, in our DFT code, 2 runs (80 to 81 atoms): 124 to 359 s each on 8 vCPUs (AMD EPYC).", "HSE06 relaxation, with a search for lower states, in our DFT code, 11 runs (80 to 81 atoms): 281 to 4,220 s each on 8 vCPUs (AMD EPYC, Intel Xeon).", "HSE06 band edges of the host in our DFT code (10 atoms): 14 s on 16 vCPUs (AMD EPYC).", "HSE06 relaxation of the host's own cell in our DFT code (10 atoms): 31 s on 8 vCPUs (AMD EPYC).", "HSE06 band edges of the host in our DFT code (10 atoms): 104 s on 8 vCPUs (Intel Xeon).", "DD-RSH-CAM single point, with a search for lower states, in our DFT code, 2 runs (80 to 81 atoms): 384 to 813 s each on 8 vCPUs (AMD EPYC, Intel Xeon).", "DD-RSH-CAM relaxation, with a search for lower states, in our DFT code, 11 runs (80 to 81 atoms): 386 to 4,752 s each on 8 vCPUs (AMD EPYC, Intel Xeon).", "DD-RSH-CAM band edges of the host in our DFT code (10 atoms): 30 s on 16 vCPUs (AMD EPYC).", "DD-RSH-CAM relaxation of the host's own cell in our DFT code (10 atoms): 57 s on 8 vCPUs (AMD EPYC).", "DD-RSH-CAM band edges of the host in our DFT code (10 atoms): 84 s on 8 vCPUs (Intel Xeon).", "HSE06 single point of a reference in our DFT code (1 atoms): 16 s on 8 vCPUs (AMD EPYC).", "r²SCAN single point, with a search for lower states, in our DFT code, 7 runs (80 to 81 atoms): 29 to 271 s each on 8 vCPUs (AMD EPYC, Intel Xeon).", "r²SCAN single point of a reference in our DFT code (1 atoms): 4 s on 8 vCPUs (AMD EPYC).", "G₀W₀ of the host in our DFT code (10 atoms): 11 s on 16 vCPUs (AMD EPYC).", "G₀W₀ of a doped supercell in our DFT code, 2 runs (81 atoms): 55 to 56 s each on 16 vCPUs (AMD EPYC)."]}